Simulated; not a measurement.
{"formula": "Y6Bi2As3Te", "space_group": "C2/m", "property": "orbital make-up of the electronic states", "method": {"name": "r²SCAN+rVV10, with Löwdin's projections of the states", "program": "our DFT code", "known_error": "In our tests on 61 crystals, our DFT code and VASP agreed within 0.05 eV on a centre and 1 point on a share nine times in ten, but another choice of orbitals often changes a share by 10 to 60% of itself, and typically moves a centre by 0.1 eV, or by 0.3 for an early metal's d and 0.7 for a metal's p."}, "notes": ["Our DFT code projects the states on free atoms' orbitals, made orthogonal by Löwdin's method, and our own script averages over energy, so counts and shares are approximate.", "A shell's centre is the mean energy of the middle 80% of its filled states, over all its element's atoms, and its marks are the means around their 10% and 90% points. Its count includes its share of the bonds, so a formally empty shell has one too.", "Energies are from the Fermi level, and states are counted down to −17 eV. A shell may have gaps between its marks, so its centre is a mean and needn't be a level. Weight in a distant band can pull a mark far out, and the centre too.", "Densities of states are of both spins, and are converged to about 5%, except beside narrow peaks and in dips. Those at the Fermi level are averaged over about 0.1 eV, so beside a steep edge they take in its tail.", "The rest of the states lies in shells that aren't named, such as most elements' outer s, or in no orbital, as between the atoms. Most metals' empty p shells aren't projected on, so their neighbours' counts and shares take in part of that weight.", "The d shell of Y is wide enough to take in part of the neighbours' states, so its weight in the filled states and at the Fermi level can be too high.", "These states are calculated without spin–orbit coupling, which would split Bi 6p and Te 5p."], "values": {"filled_shells": {"Y 4d": {"electrons_per_atom": 2.0, "centre_eV": null, "lower_mark_eV": null, "upper_mark_eV": -1.1}, "Bi 6s": {"electrons_per_atom": 1.6, "centre_eV": -10.99, "lower_mark_eV": -11.4, "upper_mark_eV": -10.4}, "Bi 6p": {"electrons_per_atom": 3.9, "centre_eV": -2.39, "lower_mark_eV": -4.1, "upper_mark_eV": -1.3}, "As 4s": {"electrons_per_atom": 1.5, "centre_eV": -11.14, "lower_mark_eV": -11.5, "upper_mark_eV": -10.7}, "As 4p": {"electrons_per_atom": 4.0, "centre_eV": -3.1, "lower_mark_eV": -4.3, "upper_mark_eV": -2.1}, "Te 5s": {"electrons_per_atom": 1.6, "centre_eV": -12.38, "lower_mark_eV": -12.6, "upper_mark_eV": -11.7}, "Te 5p": {"electrons_per_atom": 4.6, "centre_eV": -4.02, "lower_mark_eV": -5.0, "upper_mark_eV": -2.5}}, "states_at_the_fermi_level_per_eV_per_atom": 0.2, "mean_states_per_eV_per_atom_in_ranges_from_the_fermi_level": {"−1.5 to 0 eV": 0.2, "−0.3 to 0 eV": 0.17, "0 to 0.3 eV": 0.28, "0 to 1.5 eV": 0.42}, "shares_at_the_fermi_level_percent": {"Y 4d": 79, "Bi 6p": 8, "As 4p": 6, "Te 5p": 2, "the rest": 4}, "states_at_the_fermi_level_per_eV_per_atom_of_its_element": {"Y 4d": 0.31, "Bi 6s": 0.001, "Bi 6p": 0.092, "As 4s": 0.002, "As 4p": 0.048, "Te 5s": 0.001, "Te 5p": 0.051}}, "structure": {"cell": {"a": 18.622, "b": 4.232, "c": 8.561, "beta": 104.1}, "sites": [["Y", "4i", 0.1619, 0, 0.0956], ["Y", "4i", 0.1728, 0, 0.5716], ["Y", "4i", 0.495, 0, 0.7663], ["Bi", "4i", 0.334, 0, 0.1681], ["As", "2a", 0, 0, 0], ["As", "4i", 0.3344, 0, 0.666], ["Te", "2c", 0, 0, 0.5]], "relaxed_in": "r²SCAN+rVV10", "starting_structure": "a calculated one from the Alexandria database"}, "ground_state": {"method": "r²SCAN+rVV10", "program": "our DFT code", "energy_above_hull_meV_per_atom": 20, "magnetic_order": "none"}, "notes_on_the_results": {"notes": ["Part of Y 4d lies far down, among the s bands, which pull its lower mark down to −9.0 eV, and can pull its centre too, which comes out at −3.17 eV, so neither is given as a value.", "Within 1.5 eV of the Fermi level the density of states, per eV and atom and averaged over about 0.1 eV, is highest (0.61) at the upper end of that range. Within 1.5 eV of the Fermi level it is lowest (0.10) at −0.55 eV."]}, "run_times": {"this_property": ["Our DFT code, r²SCAN+rVV10 single point with density of states (12 atoms, 405 k-points, 2,048-point k-mesh for the density of states): 1.9 min on 16 vCPUs (AMD EPYC)."]}}